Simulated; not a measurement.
{"step": "Rh(Cp)* → Rh* + (Cp)*", "abbreviations": {"Cp": "cyclopentadienyl, C5H5"}, "face": "Rh(111)", "about": "Part of a network of reactions for the thermal atomic layer deposition of Rh on itself. The slab was cut from the crystal at rev-vdW-DF2's lattice (a = 3.811 Å), and is 6.6 Å thick, with its lowest 50% of atoms held. In rev-vdW-DF2's tests of this slab with Cl, CO and an adatom, a finer k-mesh than the energies' moved an energy of adsorption by up to 0.01 eV (0.6%), a wider cell (where the site was the same) by 0.04 eV (2.1%), and more held layers by 0.06 eV (3.0%), where the percentages are of those energies' mean size. The clean slab has no moment in rev-vdW-DF2, but r²SCAN+rVV10 has a magnetic state that is 3 meV an atom lower, which isn't used.", "method": "Plane-wave PAW DFT in our DFT code. rev-vdW-DF2 made the structures and vibrations, from starts that learned potentials proposed, and r²SCAN+rVV10, optB88-vdW and RPBE are single points on those structures. optB88-vdW is close kin to rev-vdW-DF2, so their agreement shows little, and RPBE has no dispersion, so it binds large fragments too weakly. A star marks what is adsorbed. Each fragment is alone in its cell on a clean face, where a film that grows is crowded and rough. Energies are electronic, with no zero-point energy unless they say so. The slab is Rh64, with its lowest 32 atoms held, in a cell of 1.01 nm² by 25 Å, with a dipole correction. Its k-mesh is 2×2 shifted for structures and 3×3 shifted for energies, which are extrapolated from a Gaussian smearing of 0.2 eV. Each energy had a search for lower electronic states. rev-vdW-DF2's also tested for a magnet, and the other methods have spin only where it found one. Wavenumbers are with the slab held still, so by the reduced mass the stretch of a bond to one of its atoms is too low, by up to about half where that atom is much the lighter. Reactants and products are each at their lowest found, and apart, from runs that aren't among those timed here. Atoms count as bonded within 1.22 times the sum of their covalent radii plus 0.1 Å, and hollows of different stacking aren't told apart.", "search": "The learned potential PET-MAD began 64 scans, and refined the lowest. Another learned potential climbed from 32 copies of the lowest tops. DFT tried 1 of the lowest paths, and a lower one may exist. Moves between sites and conformers are taken to be faster than the step. One calculator jumped between all these structures, which is the likely cause of any warning on its trajectory's energy.", "known_errors": ["Against 15 barriers of small molecules on Ru, Rh, Ir and NiAl, derived from measurements (three are those of functionals that match molecular beams, one of them RPBE), the mean absolute error was 0.41 eV (46% of the mean size) in rev-vdW-DF2, 0.50 (55%) in r²SCAN+rVV10, 0.35 (39%) in optB88-vdW and 0.16 (18%) in RPBE. On average rev-vdW-DF2 put the 7 from the gas 0.56 eV (77%) too low, the 5 splittings on the surface 0.29 eV (31%) too low and the 3 recombinations 0.28 eV (22%) too high. In rev-vdW-DF2, 29 differences between them of over 0.2 eV (0.87 on average) were 58% off, and 86% had the right sign. So rev-vdW-DF2 missed our pass mark (0.2 eV and 25%, with differences under 50% off and 85% right in sign). RPBE met it. Trends between faces are barely tested. No measured case had a halogen, a precursor or a large ligand, or was on Mo or a silicide.", "In all 26 whole reactions that were checked against tabulated enthalpies (of metal halides, carbonyls and RuO₄), all four methods put the way from the gaseous precursor to the film too far uphill, by a mean 1.6 to 1.9 eV a molecule (47% to 57% of the mean size). Their spread doesn't show this error, and how it's shared among the steps is unknown.", "A random 162 steps were searched again on PET-MAD alone, about three times as hard and from another seed. In rev-vdW-DF2 its top was over 0.1 eV lower (about 14% of a typical barrier) in 24, and that much higher in 11. Only 10 of the lower ones were converged saddles that lead to the products, and those were at most 0.5 eV lower.", "As a test of the program alone, VASP made r²SCAN+rVV10 single points on the same structures for 1099 steps of smaller fragments without spin. Its barriers differed from our DFT code's by a mean 0.004 eV (0.6% of their mean size), and by at most 0.03."], "outcome": "The top is a saddle that was converged on DFT's forces, with a negative curvature along its mode. DFT relaxations from its two sides gave the structures before and after it. Those could stop at 0.05 eV/Å, so either may be a shelf and no true minimum. It's the highest point of a path of several stages, not all of which DFT followed. The reactants are still whole on both sides of this saddle, so it only changes how they're bound. A further search went on from there towards the products, and its top lies 0.34 eV lower in rev-vdW-DF2.", "top_above_the_reactants_eV": {"rev-vdW-DF2": 0.71, "r²SCAN+rVV10": 0.66, "optB88-vdW": 0.76, "RPBE": 1.3, "range": "0.64 eV, 75% of their mean size (0.10 eV without RPBE)"}, "reaction_energy_eV": {"rev-vdW-DF2": 0.07, "r²SCAN+rVV10": 0.01, "optB88-vdW": 0.13, "RPBE": 0.69, "range": "0.68 eV, 302% of their mean size (0.12 eV without RPBE)", "signs": "too near zero to tell"}, "rates": {"about": "By transition-state theory, at kT/h over the highest in free energy of the top and the two sides, with no tunnelling, diffusion or count of equivalent paths. Where two fragments meet, a constant is per site, and is to be multiplied by both coverages. The adsorbate's atoms vibrate harmonically on a rigid slab, with imaginary modes and those under 50 cm⁻¹ raised to that, which understates the entropy of what is loosely bound.", "°C": [200, 300, 400], "forward": {"rev-vdW-DF2_zero_point_change_to_the_top_eV": -0.08, "rev-vdW-DF2_prefactor_over_the_top_at_300_°C_per_s": "2.6e+11", "log10_rate_constant_per_s": {"rev-vdW-DF2": [4.7, 5.9, 6.7], "r²SCAN+rVV10": [5.2, 6.3, 7.1], "optB88-vdW": [4.1, 5.4, 6.3], "RPBE": [-1.6, 0.7, 2.3], "range": [6.8, 5.6, 4.8], "range_without_RPBE": [1.1, 0.9, 0.8]}}, "backward": {"rev-vdW-DF2_zero_point_change_to_the_top_eV": -0.04, "rev-vdW-DF2_prefactor_over_the_top_at_300_°C_per_s": "3.7e+12", "log10_rate_constant_per_s": {"rev-vdW-DF2": [6.1, 7.3, 8.1], "r²SCAN+rVV10": [6.0, 7.2, 8.0], "optB88-vdW": [6.3, 7.4, 8.2], "RPBE": [6.5, 7.6, 8.3], "range": [0.5, 0.4, 0.3], "range_without_RPBE": [0.3, 0.2, 0.2]}}}, "in_rev-vdW-DF2": {"apart": {"Rh(Cp)*": "Rh to 3 Rh", "Rh*": "Rh to 3 Rh", "(Cp)*": "C to 1 Rh (×5)"}, "along_the_path": {"before": {"eV_against_the_top_on_the_structures_mesh": -0.22, "parting_Rh1–C6_Å": 2.18, "bonded": "Rh to 3 Rh; C to 1 Rh (×2); C to 2 Rh"}, "top": {"eV_against_the_top_on_the_structures_mesh": 0.0, "parting_Rh1–C6_Å": 2.08, "bonded": "Rh to 4 Rh; C to 1 Rh (×4)"}, "after": {"eV_against_the_top_on_the_structures_mesh": -0.46, "parting_Rh1–C6_Å": 2.04, "bonded": "Rh to 4 Rh; C to 1 Rh (×4)"}}, "at_the_top": {"bonds_to_the_slab_Å": {"Rh1–Rh(s)": [2.4, 2.48, 2.74, 3.06], "C2–Rh(s)": [2.17], "C4–Rh(s)": [2.46], "C8–Rh(s)": [2.24], "C10–Rh(s)": [2.17]}, "own_bonds_Å": {"Rh1–C4": 2.37, "C2–C4": 1.46, "Rh1–C6": 2.08, "C4–C6": 1.45, "C6–C8": 1.48, "C2–C10": 1.49, "C8–C10": 1.44}, "bader_charge_e": -0.09, "bader_charges_e": {"Rh1": 0.11, "C2": -0.1, "C4": -0.11, "C6": -0.09, "C8": -0.08, "C10": -0.11}, "work_function_eV": {"clean": 5.43, "with_it": 4.34}, "d_band_centre_of_the_bonded_atoms_when_clean_eV": -1.77, "largest_move_of_a_slab_atom_Å": 0.29, "wavenumbers_cm-1": "82i 62 108 114 179 186 265 303 360 543 561 704 740 750 761 777 862 874 917 940 962 1022 1031 1213 1243 1247 1306 1336 2958 3030 3041 3090 3099", "structure_Å": "Rh1 0.00 0.00 1.90; C2 3.27 1.33 2.16; H3 3.79 2.26 2.40; C4 1.95 1.08 2.71; H5 1.40 1.85 3.25; C6 1.79 -0.36 2.90; H7 1.31 -0.79 3.79; C8 3.04 -1.00 2.42; H9 3.32 -2.00 2.77; C10 3.99 0.03 2.12; H11 5.06 -0.04 2.36; Rh(s) -1.83 -0.92 0.07; Rh(s) 0.91 -1.03 -0.07; Rh(s) -0.52 1.50 -0.02; Rh(s) 2.18 1.43 0.29; Rh(s) 3.55 -0.95 0.24"}}, "run_times": ["a search for a fragment's poses with the learned potential PET-MAD (75 atoms): 527 s on 16 vCPUs (AMD EPYC).", "a search for a step's saddles with the learned potential PET-MAD, 2 runs (75 atoms): 1,108 to 4,048 s each on 16 vCPUs (AMD EPYC).", "rev-vdW-DF2 search for a saddle and its ends in our DFT code, with the learned potential PET-MAD choosing the steps, 2 runs (75 atoms): 873 to 1,316 s each on 16 vCPUs (AMD EPYC).", "rev-vdW-DF2 relaxation of a slab in our DFT code (64 atoms): 27 s on 16 vCPUs (AMD EPYC).", "rev-vdW-DF2 single point on a slab in our DFT code, with a search for lower electronic states, 3 runs (64 to 75 atoms): 18 to 465 s each on 16 vCPUs (AMD EPYC).", "r²SCAN+rVV10 single point on a slab in our DFT code, with a search for lower electronic states, 2 runs (64 to 75 atoms): 101 to 270 s each on 16 vCPUs (AMD EPYC).", "optB88-vdW single point on a slab in our DFT code, with a search for lower electronic states, 2 runs (64 to 75 atoms): 40 to 62 s each on 16 vCPUs (AMD EPYC).", "RPBE single point on a slab in our DFT code, with a search for lower electronic states, 2 runs (64 to 75 atoms): 29 to 68 s each on 16 vCPUs (AMD EPYC).", "searches for saddles and their ends with a learned potential, and not DFT (75 atoms): 9 s on one shared H100.", "rev-vdW-DF2 force constants of an adsorbate by finite differences in our DFT code, 2 runs (75 atoms): 748 to 786 s each on 16 vCPUs (AMD EPYC)."]}